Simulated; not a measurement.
{"formula": "GaAlP2", "space_group": "P-4m2", "property": "point defect", "of": {"defect": "Mg on Ga's site"}, "method": {"name": "HSE06 supercell at one k-point, with the atoms held where r²SCAN left them after a search in PBEsol, and corrected for its size", "program": "VASP 6.6.1, with our DFT code for the band gap and the permittivities, and pydefect 0.10.1 for the correction", "known_error": "Only two deep acceptors' levels were checked, which were 0.06 and 0.13 eV deeper than measured."}, "notes": ["Charges from +1 to −1 were calculated, in a supercell of 48 atoms whose images lie 10.2 Å apart. There, at one mean-value k-point, away from Γ, VASP relaxed seven defect structures with PBEsol, and then, with r²SCAN, the best at each charge that the defect held. A relaxation stops, often at its first step in the second functional, once it is predicted to gain under 4 meV more in the first or 8 meV in the second, and that gain is counted. One that runs out of steps may have up to 50 meV left. The size correction (after Kumagai and Oba) uses a static permittivity of 10.4 to 10.5 by axis.", "Only the nearest neighbours are listed, so longer bonds may be left out.", "A shallow level's depth isn't the hybrid's own, since the model takes its mass and permittivity from the study in r²SCAN.", "The remaining notes are on the crystal's structure and ground state.", "The gap in r²SCAN is typically 20 to 30% too narrow, by our tests."], "caution": "Some of these results are doubtful; see the notes after them.", "structure": {"cell": {"a": 3.867, "c": 5.464}, "sites": [["Ga", "1a", 0, 0, 0], ["Al", "1c", 0.5, 0.5, 0.5], ["P", "2g", 0, 0.5, 0.2501]], "relaxed_in": "r²SCAN", "starting_structure": "a calculated one from the Materials Project"}, "values": {"host_band_gap_eV": 2.29, "stable_charges": [0, -1], "transition_levels": [{"charges": "0/-1", "above_valence_band_eV": 0.06, "below_conduction_band_eV": 2.23, "kind": "shallow acceptor"}]}, "ground_state": {"method": "r²SCAN", "program": "our DFT code", "energy_above_hull_meV_per_atom": 4, "magnetic_order": "none"}, "notes_on_the_results": {"notes": ["VASP then ran HSE06 on two of the defect's structures and on the perfect cell, with the atoms held. Those are the states that were stable in r²SCAN or might become so, and the hybrid hasn't tested any other charge. The valence-band top is the perfect cell's highest level, moved by r²SCAN's step from its k-point to the true top, and the gap of 2.3 eV is HSE06's by our DFT code.", "As the Fermi level rises through the gap, the defect's charge goes from 0 to −1. (0/−1) is shallow: no deeper state of its hole was found, and a hydrogen-like model with a calculated band mass of 0.48 free-electron masses binds it by roughly 0.06 eV. No positive state was found to be stable in the gap.", "Counting from the valence-band top, the study from r²SCAN's energies, in the same gap, has (0/−1) shallow, about 0.06 eV from the valence-band top by a hydrogen-like model.", "At a charge of −1, it has 4 P at 2.47 Å, where Ga had 4 P at 2.37 Å.", "In HSE06 some of the charge is in a band at a charge of 0, so that state is left out.", "These further numbers aren't settled. A state at a charge of 0 isn't counted, since some of the charge is in a band. If it is counted, then by HSE06's own states, at 0 and −1, (0/−1) lies 0.30 eV above the valence-band top. The energy of so spread a hole depends on the cell. At its one k-point, the perfect crystal's highest filled level lies 0.12 eV below the valence-band top, and the hole gains up to 0.13 eV by exchange with itself.", "Another form of this crystal is 1 meV per atom lower, so this one may be unstable to a distortion that this supercell can't hold."]}, "run_times": {"this_property": ["Our DFT code, r²SCAN single point (4 atoms, 108 k-points): 3 s on 4 vCPUs (AMD EPYC 9R45).", "Our DFT code, HSE06 single point with band energies (4 atoms, 108 k-points, bands at 1 k-point): 12 s on 16 vCPUs (Intel Xeon).", "Our DFT code, r²SCAN single point with band energies (4 atoms, 216 k-points, bands at 4 k-points): 5 s on 4 vCPUs (Intel Xeon 6975P-C).", "Our DFT code, r²SCAN DFPT Γ-point phonons, permittivity and Born charges with their ground state (4 atoms, 245 k-points, 700-point k-mesh for the density and further k-points of its own for the field's response): 22 s on 4 vCPUs (Intel Xeon 6975P-C).", "pydefect, finite-size charge corrections, 7 runs: 2 to 3 s each on 4 vCPUs, summing to 18 s.", "Its runs, timed or not, include those on the perfect crystal, and the semilocal search for the defect's structures."]}}